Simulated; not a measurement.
{"formula": "Zr2O", "space_group": "P-3m1", "property": "electric field gradients and quadrupole couplings", "method": {"name": "r²SCAN", "program": "dft", "known_error": "In our tests on 74 crystals, 83 quadrupole couplings of various elements lay typically 10% from the measured ones, and within 25% four times in five, though small ones can be far off."}, "notes": ["The gradients are for atoms at rest. Vzz is the tensor's principal value of largest size. A coupling is the size of eQVzz/h, for the isotope's tabulated quadrupole moment Q (Stone, IAEA, INDC(NDS)-0833, 2021)."], "caution": "Some of these results are doubtful; see the notes after them.", "values": {"sites": {"Zr": {"Vzz_1e21_V_per_m2": 1.31, "asymmetry": 0.0, "isotope": "91Zr", "quadrupole_coupling_size_MHz": 5.6, "highest_NQR_line_MHz": 1.68}, "O": {"Vzz_1e21_V_per_m2": -1.52, "asymmetry": 0.0, "Vzz_axis": "along c", "isotope": "17O", "quadrupole_coupling_size_MHz": 0.94, "highest_NQR_line_MHz": 0.282}}}, "structure": {"cell": {"a": 3.275, "c": 5.195}, "sites": [["Zr", "2d", "1/3", "2/3", 0.2584], ["O", "1a", 0, 0, 0]], "relaxed_in": "r²SCAN", "starting_structure": "a calculated one from the Alexandria database"}, "ground_state": {"method": "r²SCAN", "program": "dft", "energy_above_hull_meV_per_atom": 73, "magnetic_order": "none"}, "notes_on_the_results": {"notes": ["By Löwdin's projections, O's p orbital along the axis of Vzz holds 1.67 electrons, and the two across it 1.65 each on average. These counts move charge from anions to cations, so they compare only between sites with like neighbours, and to about 0.03 electron. In our tests an imbalance of under 0.2 electron followed the gradient poorly.", "At Zr, a coarser mesh of k-points may change the gradient by up to a quarter, or by 0.04 × 10²¹ V/m² where it is small.", "The remaining notes are on the crystal's structure and ground state.", "The crystal lies 73 meV per atom above another structure of this formula, one from OQMD in space group P-31m."]}, "run_times": {"this_property": ["r²SCAN single point with electric field gradients (3 atoms, 25,432 k-points): 15 s on 16 vCPUs (AMD EPYC).", "r²SCAN single point with electric field gradients (3 atoms, 10,000 k-points): 23 s on 4 vCPUs (Intel Xeon).", "r²SCAN single point (3 atoms, 5,200 k-points): 16 s on 4 vCPUs (Intel Xeon).", "Together these used 6.6 vCPU-minutes."]}}